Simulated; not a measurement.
{"formula": "ScCo3Si2", "space_group": "P6/mmm", "property": "relaxed structure and formation energy", "method": {"name": "r²SCAN", "program": "dft", "known_error": "On alloys and other crystals with few anions or none in our tests, it missed measured formation enthalpies by 0.05 eV per atom and volumes by 1.5% on average. Its competing phases and elements may have used one too. Put on one zero, their energies agreed within 0.13 meV per atom in nine of ten, but about one magnetic run in fifty ended in another state."}, "notes": ["A learned potential took the relaxation's first steps, and DFT finished it. No distortion of lower symmetry was looked for, except any that an order of spins or orbitals brings, so the crystal may be unstable against one.", "The hull is built from a list of measured and predicted phases of these elements, in the same method. Most of those were relaxed by a learned potential and then loosely by DFT, which in a few left the potential's cell as it was.", "In our tests the cohesive energies of 22 transition metals missed by 0.4 eV per atom on average, and a compound carries its elements' errors in proportion.", "The states at the Fermi level are averaged over about 0.1 eV.", "The formation energy is relative to hcp Sc (ferromagnetic in r²SCAN, unlike the real metal; the moments lower that metal by about 40 meV per Sc atom), ferromagnetic fcc Co (lower in r²SCAN than its usual form) and diamond Si.", "Our list of phases has no other structure of this formula, so none was compared.", "r²SCAN puts the magnetic metals Cr, Fe and Co too low in energy beside many of their compounds, so one that has been made can seem unstable, most of all where that element is among its competing phases. In our tests, the formation energies of CoSb, Co₂P, Zr₂Co, HfCo₂, FeGe, FeSi and Cr₃Si lay about 0.1 to 0.2 eV per atom above measured ones, but those of Pt's alloys with Cr or Fe (CrPt₃, FePt, FePt₃ and Fe₃Pt) lay about as far below."], "structure": {"cell": {"a": 4.992, "c": 3.496}, "sites": [["Sc", "1a", 0, 0, 0], ["Co", "3g", 0.5, 0, 0.5], ["Si", "2c", "1/3", "2/3", 0]], "relaxed_in": "r²SCAN", "before_relaxation": {"source": "a calculated one from the Open Quantum Materials Database", "space_group": "P6/mmm", "cell": {"a": 5.012, "c": 3.528}, "sites": [["Sc", "1a", 0, 0, 0], ["Co", "3g", 0.5, 0, 0.5], ["Si", "2c", "1/3", "2/3", 0]]}}, "values": {"formation_energy_eV_per_atom": -0.568, "energy_above_hull_meV_per_atom": 32, "cohesive_energy_eV_per_atom": 5.16, "band_gap_eV": 0.0, "states_at_fermi_level_per_eV_per_atom": 0.41, "unenhanced_sommerfeld_coefficient_mJ_per_K2_per_mol_of_atoms": 0.97, "density_g_per_cm3": 6.12, "volume_Å3_per_atom": 12.57, "magnetic_order": "none", "dimensions_of_bonding": 3, "is_polar": false, "nearest_neighbours_Å": {"Co–Si": 2.27, "Sc–Si": 2.88}, "neighbours": {"Sc": "6 Si at 2.88 Å, 12 Co at 3.05 Å and 2 Sc at 3.50 Å", "Co": "4 Si at 2.27 Å, 4 Co at 2.50 Å and 4 Sc at 3.05 Å", "Si": "6 Co at 2.27 Å, 3 Sc at 2.88 Å and 3 Si at 2.88 Å"}, "lowest_mixture_of_other_formulas": [{"formula": "ScCo2Si2", "space_group": "I4/mmm", "share_of_atoms": 0.833, "formation_energy_eV_per_atom": -0.72, "structure_is_from": "the Materials Project"}, {"formula": "Co", "share_of_atoms": 0.167}], "energy_above_that_mixture_meV_per_atom": 32}, "notes_on_the_results": {"notes": ["The relaxed crystal is itself among the listed phases, one from OQMD.", "No lower state came from starting with parallel or opposed spins."]}, "run_times": {"relaxation_and_ground_state": ["The learned potential PET-OMat, first guess at the structure, which DFT may not use (6 atoms): 9 s on 4 vCPUs (AMD EPYC).", "r²SCAN single point, 12 runs: from 6 s (6 atoms, 480 k-points, light settings) to 53 s (12 atoms, 240 k-points, spin-polarised, light settings) on 4 vCPUs (AMD EPYC), summing to 3.6 min.", "r²SCAN relaxation, 2 runs (6 atoms): 11 s (704 k-points, 5 steps) and 15 s (1,400 k-points, 4 steps) on 4 vCPUs (AMD EPYC).", "r²SCAN single point with band energies (6 atoms, 704 k-points, bands at 234 k-points): 13 s on 4 vCPUs (AMD EPYC).", "Together these used 18 vCPU-minutes."]}}